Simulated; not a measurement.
{"formula": "TiO2", "space_group": "P4_2/mnm", "property": "a dopant's or impurity's charge states, levels and formation energy", "of": {"defect": "Si on O's site"}, "series": ["Guests on O's site in TiO2 (P4_2/mnm)", "Si on O's site in different crystals"], "results": {"r²SCAN": {"method": {"name": "r²SCAN supercell at one k-point, searched from several starting structures in PBEsol, corrected for its size, and set against HSE06's band edges, with the energies of the states that are stable or nearly so from a larger supercell of 192 atoms", "program": "VASP 6.6.1 for the supercells and the alignment of the band edges, and our DFT code for the host's permittivities, gap in HSE06 and competing phases, with our own scripts for the search, the relaxations and the size correction", "known_error": "As it's run here, against 16 measured levels of s and p elements on a site (12 in Si or Ge), this method was 0.09 eV off on average, or 7% of the gap (34% at worst), where guessing mid-gap is 31% off. That passed our mark. It gave no value for 2 more. The tests of the method as it's run here weren't blind: the calculation, and our rules for which values count, were refined after results on those cases had been seen, though nothing was fitted to them. Formation energies were checked only for 8 interstitial 3d metals in Si, and were 0.43 eV (16%) from measured ones on average, and mostly too low.", "formation_energies": "They are VASP's, all lowered by 0.61 eV, which is our DFT code's difference from it on single points at a charge of +6, each with its own elements. That is because VASP's PAW files here are lighter. The codes' difference can change with the guest's valence and bonds, so at another charge most of that shift may not apply."}, "values": {"host_band_gap_in_HSE06_eV": 3.38, "stable_charges": [6, 3, 2], "further_charges_may_be_stable": true, "transition_levels": [{"charges": "+6/+3", "rests_on": "the carrier's orbital in the distorted cell without it, which avoids self-interaction", "above_valence_band_eV": 3.29, "below_conduction_band_eV": 0.09}, {"charges": "+3/+2", "above_valence_band_eV": null, "below_conduction_band_eV": null}], "formation_energy_with_fermi_level_at_valence_band_top_eV": {"+6": -15.8, "+4": -9.16, "+3": -5.94, "+2": null}, "formation_energy_with_fermi_level_in_mid_gap_eV": -5.66, "growth_for_these_energies": {"favours_the_defect": "most", "chemical_potentials_from_elements_at_0_K_eV": {"Si": -1.65, "O": -3.71}, "in_equilibrium_with": ["solid SiO₂ from the Materials Project", "solid Ti₉O₁₇ from the Materials Project"]}, "unpaired_electrons": {"+6": 0, "+3": 1}, "capture_of_a_carrier": {"charge_before": 3, "captures": "hole", "zero_phonon_line_eV": 3.22, "relaxation_energy_eV": 0.61, "mean_phonon_energy_meV": 85, "huang_rhys_factor": 7.2, "classical_barrier_to_nonradiative_capture_eV": 2.77, "emission_peak_if_radiative_eV": 2.61, "emission_width_at_300_K_eV": 0.56}}, "bader_charges": {"method": "Bader's partition of r²SCAN's density in our DFT code, on VASP's structures and spins, in units of e. They are usually much smaller than formal charges.", "by_the_cell's_charge": {"+6": {"guest": 3.33, "atom_that_it_replaces": -1.19, "nearest_neighbours": [{"element": "O", "count": 4, "mean_charge": -1.47, "in_the_perfect_crystal": -1.19}]}}}, "second_code": {"method": "Our DFT code repeated the stable states in r²SCAN as single points on VASP's structures and spins, with its own PAW files and its own energies of the elements. It then searched each for a lower electronic state, with the spin free and the atoms held. The structures, the band edges, any change in a larger supercell and any hydrogen-like estimate are taken from the first calculation, so those aren't checked. For a localised carrier only the closed shell at its structure was repeated, since its energy is taken from that.", "formation_energy_from_the_elements_in_mid_gap": {"dft_eV": -3.61, "difference_as_percent": -20.3}, "search_by_charge": {"+6": "It found no state more than 0.05 eV lower."}}}, "HSE06": {"method": {"name": "HSE06 supercell at one k-point, with the atoms relaxed from where r²SCAN left them after a search in PBEsol, and corrected for its size, with r²SCAN's changes of energy in a larger supercell of 192 atoms", "program": "Our DFT code, after the semilocal runs in VASP 6.6.1, with our own scripts for the search, the relaxations and the size correction", "known_error": "As it's run here, against 18 measured levels of s and p elements on a site (13 in Si or Ge), this method was 0.08 eV off on average, or 9% of the gap (36% at worst), and mostly too high, where guessing mid-gap is 32% off. That passed our mark. The tests of the method as it's run here weren't blind: the calculation, and our rules for which values count, were refined after results on those cases had been seen, though nothing was fitted to them."}, "values": {"host_band_gap_eV": 3.42, "stable_charges": null, "transition_levels": [{"charges": "+6/+5", "above_valence_band_eV": null, "below_conduction_band_eV": null}, {"charges": "+5/+4", "above_valence_band_eV": null, "below_conduction_band_eV": null}, {"charges": "+4/+3", "above_valence_band_eV": null, "below_conduction_band_eV": null}, {"charges": "+3/+2", "above_valence_band_eV": null, "below_conduction_band_eV": null}, {"charges": "+2/+1", "above_valence_band_eV": null, "below_conduction_band_eV": null}, {"charges": "+1/0", "above_valence_band_eV": null, "below_conduction_band_eV": null}]}}, "DD-RSH-CAM": {"method": {"name": "DD-RSH-CAM supercell at one k-point, with the atoms relaxed from where r²SCAN left them after a search in PBEsol, and corrected for its size, with r²SCAN's changes of energy in a larger supercell of 192 atoms", "program": "Our DFT code, after the semilocal runs in VASP 6.6.1, with our own scripts for the search, the relaxations and the size correction", "known_error": "As it's run here, against 16 measured levels of s and p elements on a site (13 in Si or Ge), this method was 0.10 eV off on average, or 10% of the gap (42% at worst), and mostly too high, where guessing mid-gap is 31% off. That passed our mark. It gave no value for 2 more. The tests of the method as it's run here weren't blind: the calculation, and our rules for which values count, were refined after results on those cases had been seen, though nothing was fitted to them."}, "values": {"host_band_gap_eV": 4.12, "stable_charges": null, "transition_levels": [{"charges": "+6/+3", "above_valence_band_eV": null, "below_conduction_band_eV": null}, {"charges": "+3/+2", "above_valence_band_eV": null, "below_conduction_band_eV": null}, {"charges": "+2/+1", "above_valence_band_eV": null, "below_conduction_band_eV": null}, {"charges": "+1/0", "above_valence_band_eV": null, "below_conduction_band_eV": null}]}}}, "formation_energy_from_the_elements_in_mid_gap": {"about": "The guest comes from its element at 0 K, and any atom that it replaces returns to its own, so no compound limits their chemical potentials. The Fermi level is in the middle of HSE06's gap, and each method has its own lowest charge there. The elements have r²SCAN's structures and magnetic orders in each method, but for weak moments and moves worth under 0.05 eV, and any change that r²SCAN found in a larger supercell is added in each. Unless it's noted otherwise, the r²SCAN and rev-vdW-DF2 values are VASP's, shifted by our DFT code's difference from it on single points in r²SCAN. The HSE06 value comes from the same code and supercells as its levels, with no dispersion forces. The rev-vdW-DF2 value comes from single points in VASP on r²SCAN's structures and spins, at each charge within 0.5 eV of the lowest in r²SCAN. HSE06's and rev-vdW-DF2's formation energies haven't been checked against measurements. The shift of VASP's values is 0.61 eV downwards.", "r²SCAN": {"program": "VASP, shifted towards our DFT code", "charge": 6, "energy_eV": -3.61}, "HSE06": {"program": "our DFT code", "charge": 6, "energy_eV": -4.72, "by_charge_with_fermi_level_at_valence_band_top_eV": {"+6": -14.97}}, "rev-vdW-DF2": {"program": "VASP, shifted towards our DFT code", "charge": 6, "energy_eV": -2.94}, "agreement": {"on_the_sign": "they agree", "spread_eV": 1.78, "spread_as_percent_of_the_mean_size": 47}}, "explaining_quantities": {"about": "These are for the first supercell, and the charges that came out stable, except those whose energy is only an estimate. Each functional relaxes from the last one's structure, and stops once it's predicted to gain under 8 meV more (16 in r²SCAN, after its first step), so distances may be a few hundredths of an Å off its own minimum, or still the last one's. One k-point can split bonds that should be equal, by as much as 6% for a soft centre in a narrow gap, and so a splitting of that size doesn't show a real distortion. A guest's move off its site may be false too. Orbitals are Kohn–Sham ones at the supercell's one k-point, which misses the band edges, and count from that functional's own valence-band top with no correction for the cell's charge, so they aren't transition levels. The nearest atoms needn't all be bonded.", "host_band_edges_on_r²SCAN's_structure_with_the_mean_potentials_aligned": {"r²SCAN": {"valence_band_top_eV": 0.0, "conduction_band_bottom_eV": 2.19}, "HSE06": {"valence_band_top_eV": -0.63, "conduction_band_bottom_eV": 2.75}}, "r²SCAN": {"moments_and_shares": "within VASP's atomic spheres", "nearest_atoms_of_the_replaced_atom_Å": {"Ti": [1.95, 1.95, 1.98]}, "by_charge": {"+6": {"nearest_atoms_Å": {"O": [1.62, 1.62, 1.63, 1.65]}, "guest_off_its_site_Å": 1.68, "largest_move_of_a_host_atom_Å": 2.74, "the_cell's_moment_μB": 0, "highest_filled_orbital": {"eV": -0.18, "percent_on_the_guest": 0}, "lowest_empty_orbital": {"eV": 2.47, "percent_on_the_guest": 0}}, "+3": {"nearest_atoms_Å": {"O": [1.69, 1.69, 1.7]}, "guest_off_its_site_Å": 1.59, "largest_move_of_a_host_atom_Å": 0.35, "percent_of_the_trapped_carrier_on_the_guest": 0}}}, "HSE06": {"moments_and_shares": "Hirshfeld's and Voronoi's, in our DFT code", "nearest_atoms_of_the_replaced_atom_Å": {"Ti": [1.94, 1.94, 1.99]}, "by_charge": {"+6": {"is_settled": false, "nearest_atoms_Å": {"O": [1.62, 1.62, 1.64, 1.65]}, "guest_off_its_site_Å": 1.68, "largest_move_of_a_host_atom_Å": 2.77, "the_cell's_moment_μB": 0, "highest_filled_orbital": {"eV": -0.18, "percent_on_the_guest": 0}, "lowest_empty_orbital": {"eV": 3.77, "percent_on_the_guest": 0}}}}, "DD-RSH-CAM": {"moments_and_shares": "Hirshfeld's and Voronoi's, in our DFT code", "nearest_atoms_of_the_replaced_atom_Å": {"Ti": [1.94, 1.94, 1.99]}, "by_charge": {"+6": {"is_settled": false, "nearest_atoms_Å": {"O": [1.61, 1.61, 1.63, 1.64]}, "guest_off_its_site_Å": 1.68, "largest_move_of_a_host_atom_Å": 2.79, "the_cell's_moment_μB": 0, "highest_filled_orbital": {"eV": -0.18, "percent_on_the_guest": 0}, "lowest_empty_orbital": {"eV": 4.44, "percent_on_the_guest": 0}}, "+3": {"is_settled": false, "nearest_atoms_Å": {"O": [1.67, 1.67, 1.68]}, "guest_off_its_site_Å": 1.63, "largest_move_of_a_host_atom_Å": 0.36, "the_cell's_moment_μB": 1, "moment_on_the_guest_μB": 0.0, "highest_filled_orbital": {"eV": 1.97, "percent_on_the_guest": 1}, "lowest_empty_orbital": {"eV": 4.4, "percent_on_the_guest": 1}}}}}, "structure": {"host": {"relaxed_in": "r²SCAN", "relaxed_by": "our DFT code", "cell": {"a": 4.596, "c": 2.953}, "sites": [["Ti", "2a", 0, 0, 0], ["O", "4f", 0.3046, 0.3046, 0]], "starting_structure": "a measured one from the Crystallography Open Database"}, "defect_in_r²SCAN": {"supercell_vectors_Å": [[9.193, 0.0, -2.953], [0.0, 4.596, -8.859], [4.596, 9.193, 0.0]], "the_16_nearest_atoms_from_the_guest_by_charge_Å": {"+6": [["O", 0.65, -0.51, -1.39], ["O", 0.64, -0.52, 1.39], ["O", -0.03, 1.63, 0.01], ["O", -1.45, -0.78, 0.01], ["Ti", -0.78, -2.07, 1.6], ["Ti", -0.73, -2.11, -1.59], ["O", 0.08, -2.82, 0.0], ["O", -2.17, 1.35, -1.48], ["Ti", 1.76, 2.38, -0.07], ["O", -2.2, 1.37, 1.46], ["Ti", -3.17, 0.46, -0.03], ["O", 2.45, 1.52, 1.44], ["O", 2.48, 1.5, -1.46], ["Ti", 1.64, 0.46, 2.81], ["Ti", 1.61, 0.43, -2.89], ["Ti", -0.93, 2.82, -1.57]], "+3": [["O", -1.36, 0.87, -0.5], ["O", 0.66, 1.28, 0.89], ["O", -0.89, -1.14, 0.89], ["O", 0.73, 1.48, -1.93], ["O", -1.03, -1.35, -1.92], ["Ti", -0.15, -2.54, -0.58], ["Ti", 2.48, 0.14, 1.06], ["Ti", -0.19, 2.67, -0.58], ["Ti", -2.68, 0.08, 1.03], ["O", 1.31, -0.83, 2.41], ["O", -1.58, 0.97, 2.43], ["Ti", 2.23, 0.15, -2.12], ["O", 3.03, 0.94, -0.52], ["Ti", -2.52, -0.02, -2.02], ["Ti", -0.04, -2.19, 2.49], ["O", 0.79, -3.09, 0.95]]}}}, "notes": {"on all the methods": ["Charges from +6 to −2 were calculated, in a supercell of 78 atoms whose images lie 9.7 Å apart. There, at one mean-value k-point, away from Γ, VASP relaxed 58 defect structures with PBEsol, and then, with r²SCAN, the best at each charge that the defect held. A relaxation stops, often at its first step in the second functional, once it is predicted to gain under 4 meV more in the first or 8 meV in the second (16 after its first step), and that gain is counted. One that runs out of steps may have up to 50 meV left. The size correction (after Kumagai and Oba) uses a static permittivity of over 200. Of the structures in PBEsol, 16 began from random distortions, at charges of +6 and +4, and one of these came to no usable end. Where PBEsol left other forms near the best there, the lowest few were relaxed in r²SCAN too. Last, three in PBEsol began from the best structure of a nearby charge. That stage found no clearly lower state that is counted. Since the first supercell's size can decide between close structures, three more of them, at charges of +6 and +4, were relaxed in r²SCAN in a larger one too. No clearly lower state came of that.", "Only the nearest neighbours are listed, so longer bonds may be left out.", "Every value leaves out spin–orbit coupling, which in r²SCAN hardly changes the host's gap.", "The host was relaxed with its symmetry kept. On a coarser k-mesh that both codes took, VASP's gap with the supercell's PAW files differs from our DFT code's in HSE06 by −0.077 eV (−2.3%), and in DD-RSH-CAM by −0.083 eV (−2.1%). The conduction-band bottom is set by our DFT code's gap, so depths below it from VASP's cells would change by as much against VASP's own.", "DD-RSH-CAM's share of exact exchange comes from the electronic permittivity in r²SCAN, and wasn't made self-consistent. Fitted to the screening in the random-phase approximation on r²SCAN's bands, its inverse range is 1.44 Å⁻¹.", "The search can still miss a lower structure. In 91 settled defects of a random sample, twelve further random starting structures at each charge that they held lowered the least energy at some Fermi level by over 0.1 eV in 11, in r²SCAN's first supercell. The median of those falls was 0.4 eV (17% of the gap), and the largest 1.9 eV. Counting unstable charges too, 27 of 424 states fell by over 0.1 eV. This record's values include no such further random structures.", "To scale any error here, 0.1 eV is 3% of this crystal's gap in HSE06. The tests and other runs of ours that the methods' notes cite mostly used earlier builds of the programs."], "on r²SCAN": ["Aligned by the mean electrostatic potential, HSE06's valence-band top lies 0.63 eV below r²SCAN's, and its conduction-band bottom 0.56 eV above r²SCAN's, whose gap is 2.19 eV with the supercell's settings. Unless it is said below, a deep level stays put while those edges move, so its depth changes by that edge's shift.", "With r²SCAN, VASP also relaxed the states that are stable or nearly so in a larger supercell, of 192 atoms whose images lie 13.0 Å apart, and corrected them likewise. That changed their energies by +0.51 eV at +6, +0.34 eV at +5, +0.19 eV at +4, +0.28 eV at +3 with the electron trapped and +0.14 eV at +3 with the electron trapped in another way. The results include those changes, while the structures and the relaxation that follows a capture are the first cell's. Any other charge takes the change of the nearest one that was repeated without a trapped carrier. Counting from the valence-band top, the first cell alone gave (+6/+5) not settled; (+5/+4) not settled; (+4/+3) not settled; (+3/+2) not settled; (+2/+1) not settled; (+1/0) not settled. A still larger cell might move the formation energy by up to as much again, either way.", "The level (+6/+3) is where those two charges cross, but the charge +5 may be stable between them, since its electron might trap itself in so polar a crystal, and no distortion that would trap it was calculated. Whatever that state's energy, the charges +6 and +4 cross 3.32 eV above the valence-band top and 0.06 eV below the conduction-band bottom. The level (+3/+2) isn't given: a further electron may well be held like the one before it, but this method can't show how deeply. It isn't known whether the defect can turn negative.", "At a charge of +4, it has 3 O at 1.69 to 1.72 Å, where O had 3 Ti at 1.95 to 1.98 Å (of which 3 Ti are now 2.61 to 3.02 Å away), and lies 1.6 Å off the site. At a charge of +6, it has 4 O at 1.62 to 1.65 Å, where O had 3 Ti at 1.95 to 1.98 Å (of which 3 Ti are now 2.73 to 3.29 Å away), and lies 1.7 Å off the site, and one O atom has moved 2.7 Å towards the defect's site. At a charge of +3 the defect has the localised electron. 52% of its orbital is on one Ti, with 24% in all on two more Ti nearby. The first Ti's 6 bonds to O, of 1.91 to 2.03 Å, lengthen by between 0.00 and 0.08 Å.", "At a charge of +3 the defect can capture a hole from the valence-band top, which frees 3.22 eV. The atoms then move, by 1.2 amu^½ Å in mass-weighted distance, and give 0.61 eV to phonons, so the emission peaks at 2.61 eV. Of that relaxation, 0.32 eV is the correction for the cell's size, mostly for the ions' polarisation beyond it. The motion and its forces are only those within the cell. By the forces that set off that motion, the phonons' mean energy is 85 meV, and so the Huang–Rhys factor is 7.2. That makes the band 0.54 eV wide at half its height in the cold, and 0.56 eV at 300 K. The two states' parabolas cross 2.8 eV up, which is the classical barrier to capture without light. Any error in HSE06's gap passes into these energies. This capture is at the level (+4/+3), 3.22 eV above the valence-band top and 0.15 eV below the conduction-band bottom. That isn't among the levels above, since the state at a charge of +4 misses being stable by 0.06 eV where it comes nearest. In that state, it has 3 O at 1.69 to 1.72 Å, where O had 3 Ti at 1.95 to 1.98 Å (of which 3 Ti are now 2.61 to 3.02 Å away), and lies 1.6 Å off the site. Stiff modes rule the phonons' mean energy, so the Huang–Rhys factor is a lower bound. In our tests of an earlier version of this method in GaN, emission peaks were 0.15 to 0.9 eV too low, or 4 to 26% of its gap.", "At a charge of +6 the correction for the cell's size is 0.4 eV. It takes the charge as a point, and hasn't been tested here at so high a charge, so what rests on that state is less sure than usual.", "These further numbers aren't settled. By r²SCAN's own states, at +6, +5 and +4, without the trapped one, (+6/+5) lies 0.83 eV inside the conduction band.", "Whether a charge more negative than +2 is stable isn't known, since that turns on an energy that this method can't give.", "These numbers aren't settled, and are only for information. With the Fermi level at the valence-band top, the formation energy came out at −2.57 eV or less at a charge of +2, 0.80 eV or less at +1 and 4.18 eV or less at 0. A bound isn't a run's energy, but that of the next charge with a weakly bound carrier added.", "O₂ is taken as no richer than at 1000 K and 1 bar, and all else is at 0 K. With the Fermi level less than 2.63 eV above the valence-band top its energy is below zero, so it would form until it had pushed the Fermi level back.", "In such a compound of Ti, HSE06's gap may be too wide as well as too narrow, and the levels' depths err with it. The edges' error also passes into the formation energies of charged states, and of those with a shallow or localised carrier.", "The chemical potentials rest on energies at 0 K in r²SCAN, by our DFT code, of the elements, the host and any competing phases, each relaxed within its symmetry and searched for lower magnetic states in small cells. Those phases were picked from lists of known and predicted crystals by earlier calculations and learned potentials' estimates, so one may have been missed. Unmeasured cells that seem to be only the host with a little of the guest weren't counted."], "on HSE06": ["Our DFT code then relaxed the perfect cell and four of the defect's structures in HSE06, on the same lattice. The perfect cell's atoms moved by up to 0.02 Å, which gained 0.06 eV, and the defect's structures were given the same moves beforehand. The valence-band top and the gap of 3.42 eV are HSE06's by our DFT code for the crystal's own cell, whose atoms were relaxed likewise, but on a k-mesh and with its symmetry kept. That widened the gap by 0.04 eV.", "At each structure's end our DFT code searched for a lower electronic state, with the net spin free. The atoms were held in that search, so it can miss a state that is lower only once they have moved. For the states that count it found none more than 0.03 eV lower.", "With r²SCAN, VASP also relaxed the states that are stable or nearly so in a larger supercell, of 192 atoms whose images lie 13.0 Å apart, and corrected them likewise. That changed their energies by +0.51 eV at +6, +0.34 eV at +5, +0.19 eV at +4 and +0.14 eV at +3. HSE06 wasn't run in that cell, and its energies at those charges are given the same changes. Any other charge takes the change of the nearest one that was repeated without a trapped carrier. Where its own electron is spread and not trapped, that state takes the change of the one without it.", "As the Fermi level rises through the gap, the defect's charge seems to go from +6 to +5, then +4, then +3, then +2, then +1, then 0. (+6/+5) isn't settled: at a charge of +5, its electron might trap itself in so polar a crystal, and no distortion that would trap it was calculated. (+5/+4) isn't settled: at a charge of +5, its electron might trap itself in so polar a crystal, and no distortion that would trap it was calculated. (+4/+3) isn't settled: at a charge of +4, a further electron may well be held like the one before it, but this method can't show by how much. (+3/+2) isn't settled: at a charge of +3, a further electron may well be held like the one before it, but this method can't show by how much. (+2/+1) isn't settled: at a charge of +2, a further electron may well be held like the one before it, but this method can't show by how much. (+1/0) isn't settled: at a charge of +1, a further electron may well be held like the one before it, but this method can't show by how much. It isn't known whether the defect can turn negative.", "Counting from the valence-band top, the study from r²SCAN's energies, in HSE06's gap of 3.38 eV on r²SCAN's structure, has (+6/+3) unsettled at 3.29 eV; (+3/+2) not settled; (+2/+1) not settled; (+1/0) not settled. That study's energy at a charge of +3 isn't plain r²SCAN's, whose self-interaction tends to spread a carrier. The trapped electron's energy is taken from its orbital, as calculated in the same structure without that carrier. Not all of that study's levels are settled.", "At a charge of +6, it has 4 O at 1.62 to 1.65 Å, where O had 3 Ti at 1.94 to 1.99 Å (of which 3 Ti are now 2.74 to 3.29 Å away), and lies 1.7 Å off the site, and one O atom has moved 2.8 Å towards the defect's site.", "At a charge of +4 it can rearrange, but the best such structure that was found misses being stable by 0.30 eV where it comes nearest: it has 3 O at 1.69 Å, where O had 3 Ti at 1.94 to 1.99 Å (of which 3 Ti are now 2.63 to 3.11 Å away), and lies 1.6 Å off the site.", "The defect's own relaxation in HSE06 gained 0.11 eV at +6, 0.12 eV at +5, 0.13 eV at +4 and 0.16 eV at +3.", "At a charge of +6 the correction for the cell's size is −0.6 eV. It takes the charge as a point, and hasn't been tested here at so high a charge, so what rests on that state is less sure than usual.", "These further numbers aren't settled. By HSE06's own states, at +6, +5, +4 and +3, the metastable (+5/+4) lies 0.84 eV below the conduction-band bottom, the metastable (+4/+3) lies 0.21 eV below the conduction-band bottom and (+6/+5) lies 1.08 eV inside the conduction band.", "In such a compound of Ti, HSE06's gap may be too wide as well as too narrow, and the levels' depths err with it."], "on DD-RSH-CAM": ["Our DFT code then relaxed the perfect cell and four of the defect's structures in DD-RSH-CAM, on the same lattice. The perfect cell's atoms moved by up to 0.02 Å, which gained 0.12 eV, and the defect's structures were given the same moves beforehand. The valence-band top and the gap of 4.12 eV are DD-RSH-CAM's by our DFT code for the crystal's own cell, whose atoms were relaxed likewise, but on a k-mesh and with its symmetry kept. That widened the gap by 0.07 eV. DD-RSH-CAM's share of exact exchange falls from 100% at short range to 14% at long range, which is the inverse of the crystal's electronic permittivity, and is half way between at 0.3 Å. Where a band edge is made of d levels whose shell isn't full, DD-RSH-CAM's gap can be far too wide: by 1 to 3 eV in the monoxides from MnO to NiO (Liu et al., 2020, J. Phys.: Condens. Matter 32, 015502). In our tests it is 0.7 eV too wide in TiO₂, whose shell is empty, and in LiCoO₂, whose cobalt has no moment, it is 6.5 eV where HSE06 gives 4.2.", "At each structure's end our DFT code searched for a lower electronic state, with the net spin free. The atoms were held in that search, so it can miss a state that is lower only once they have moved. For the states that count it found none more than 0.03 eV lower.", "With r²SCAN, VASP also relaxed the states that are stable or nearly so in a larger supercell, of 192 atoms whose images lie 13.0 Å apart, and corrected them likewise. That changed their energies by +0.51 eV at +6, +0.34 eV at +5, +0.19 eV at +4 and +0.14 eV at +3. DD-RSH-CAM wasn't run in that cell, and its energies at those charges are given the same changes. Any other charge takes the change of the nearest one that was repeated without a trapped carrier. Where its own electron is spread and not trapped, that state takes the change of the one without it.", "As the Fermi level rises through the gap, the defect's charge seems to go from +6 to +3, then +2, then +1, then 0. (+6/+3) isn't settled: at a charge of +5, its electron might trap itself in so polar a crystal, and no distortion that would trap it was calculated. Whatever that state's energy, the charges +6 and +4 cross 3.92 eV above the valence-band top and 0.19 eV below the conduction-band bottom. The charge of +3 may not be stable at all, since the state at a charge of +5 may lie lower. (+3/+2) isn't settled: at a charge of +2, a further electron may well be held like the one before it, but this method can't show by how much. (+2/+1) isn't settled: at a charge of +2, a further electron may well be held like the one before it, but this method can't show by how much. (+1/0) isn't settled: at a charge of +1, a further electron may well be held like the one before it, but this method can't show by how much. It isn't known whether the defect can turn negative.", "Counting from the valence-band top, the study from r²SCAN's energies, in HSE06's gap of 3.4 eV, has (+6/+3) unsettled at 3.29 eV; (+3/+2) not settled; (+2/+1) not settled; (+1/0) not settled. That study's energy at a charge of +3 isn't plain r²SCAN's, whose self-interaction tends to spread a carrier. The trapped electron's energy is taken from its orbital, as calculated in the same structure without that carrier. Not all of that study's levels are settled.", "At a charge of +3, with one unpaired electron and 80% of the atoms' spin on one Ti, it has 3 O at 1.67 Å, where O had 3 Ti at 1.94 to 2.00 Å (of which 3 Ti are now 2.64 to 3.15 Å away), and lies 1.6 Å off the site. At a charge of +6, it has 4 O at 1.61 to 1.64 Å, where O had 3 Ti at 1.94 to 2.00 Å (of which 3 Ti are now 2.74 to 3.29 Å away), and lies 1.7 Å off the site, and one O atom has moved 2.8 Å towards the defect's site.", "The defect's own relaxation in DD-RSH-CAM gained 0.20 eV at +6, 0.20 eV at +5, 0.19 eV at +4 and 0.32 eV at +3.", "The following capture's numbers are only for information, and aren't settled, since one of its two states isn't counted as stable. At a charge of +3 the defect can capture a hole from the valence-band top, which frees 3.43 eV. The atoms then move, by 1.3 amu^½ Å in mass-weighted distance, and give 1.05 eV to phonons, so the emission peaks at 2.38 eV. Of that relaxation, 0.28 eV is the correction for the cell's size, mostly for the ions' polarisation beyond it. The motion and its forces are only those within the cell. By the forces that set off that motion, the phonons' mean energy is 84 meV, and so the Huang–Rhys factor is 13. That makes the band 0.70 eV wide at half its height in the cold, and 0.73 eV at 300 K. The two states' parabolas cross 1.4 eV up, which is the classical barrier to capture without light. Any error in DD-RSH-CAM's gap passes into these energies. This capture is at the level (+4/+3), 3.43 eV above the valence-band top and 0.68 eV below the conduction-band bottom. That isn't among the levels above, since the state at a charge of +4 misses being stable by 0.33 eV where it comes nearest. In that state, it has 3 O at 1.67 Å, where O had 3 Ti at 1.94 to 2.00 Å (of which 3 Ti are now 2.64 to 3.14 Å away), and lies 1.6 Å off the site.", "At a charge of +6 the correction for the cell's size is −0.5 eV. It takes the charge as a point, and hasn't been tested here at so high a charge, so what rests on that state is less sure than usual.", "These further numbers aren't settled. By DD-RSH-CAM's own states, at +6, +5, +4 and +3, (+6/+3) lies 0.36 eV below the conduction-band bottom, and (+6/+5) lies 0.81 eV inside the conduction band."]}, "run_times": ["HSE06 single point, with a search for lower states, in our DFT code (78 atoms): 280 s on 8 vCPUs (AMD EPYC).", "HSE06 relaxation, with a search for lower states, in our DFT code, 5 runs (78 atoms): 139 to 3,360 s each on 8 vCPUs (AMD EPYC, Intel Xeon).", "HSE06 band edges of the host in our DFT code (6 atoms): 11 s on 16 vCPUs (AMD EPYC).", "HSE06 relaxation of the host's own cell in our DFT code (6 atoms): 34 s on 8 vCPUs (Intel Xeon).", "HSE06 band edges of the host in our DFT code (6 atoms): 11 s on 8 vCPUs (AMD EPYC).", "DD-RSH-CAM single point, with a search for lower states, in our DFT code, 2 runs (78 atoms): 174 to 417 s each on 8 vCPUs (AMD EPYC).", "DD-RSH-CAM relaxation, with a search for lower states, in our DFT code, 5 runs (78 atoms): 310 to 2,981 s each on 8 vCPUs (AMD EPYC, Intel Xeon).", "DD-RSH-CAM band edges of the host in our DFT code (6 atoms): 13 s on 16 vCPUs (AMD EPYC).", "DD-RSH-CAM relaxation of the host's own cell in our DFT code (6 atoms): 21 s on 8 vCPUs (AMD EPYC).", "DD-RSH-CAM band edges of the host in our DFT code (6 atoms): 43 s on 8 vCPUs (Intel Xeon).", "HSE06 single point of a reference in our DFT code, 2 runs (2 atoms): 10 to 11 s each on 8 vCPUs (AMD EPYC).", "r²SCAN single point, with a search for lower states, in our DFT code, 3 runs (78 atoms): 48 to 283 s each on 8 vCPUs (AMD EPYC, Intel Xeon).", "r²SCAN single point of a reference in our DFT code, 2 runs (2 atoms): 3 to 9 s each on 8 vCPUs (AMD EPYC)."]}